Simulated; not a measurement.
{"material": "amorphous SiO₂/largely crystalline HfO₂ with an oxide layer of 75% Mg and 25% Ta", "family": "dipole layers between amorphous silica and largely crystalline hafnia", "design": {"dopant": "Mg", "codopant": "Ta", "share": 25}, "added_cations_1e14_per_cm2": {"Mg": 5.44, "Ta": 1.81}, "method": "Learned potentials made this structure. NEP89 quenched the two films, and PET-MAD relaxed them, and then, with every mass set to 25 u, melted the middle of the stack at 5000 K, held it at 3200 K for 4.5 ps, cooled it to 1400 K in 9 ps and then to 100 K, and relaxed it. r²SCAN at 500 eV (PAW, Γ point, dipole correction) then relaxed it for up to 12 steps, towards 0.12 eV/Å. Atoms tagged 0 stayed where the potentials put them, and those tagged 2 moved as one body. The undoped stacks' and crystalline oxides' values were calculated beforehand in the DFT code, with the same PAW files. A threshold shift is the vacuum step of a blank, which is the same stack with a layer of HfO₂, less this stack's.", "check_against_measurements": "This method missed its check: for six elements, differences between mean shifts were 0.32 V off, where 0.25 was allowed and predicting no change gives 0.44. That supports a large change's direction, and not its size. The other quantities are unchecked.", "limits": "There is no silicon channel, gate metal or fixed charge, and the layer was put at the interface by hand. The potentials have no explicit long-range electrostatics. PET-MAD's energies favour large dipoles more than r²SCAN's do, so it probably exaggerates differences between layers. The slab's free faces can set its gap. The melt's height is fixed by an assumed volume for each oxide, which the added thickness mostly repeats.", "note": "This is one small glass. Its step scatters from glass to glass by 0.6 to 1.2 V, depending on the layer, so only the mean of many is a prediction. A state's shares are as the DFT code divides it among the atoms, and another division would give other shares.", "zero_of_the_shifts": "The blank only adds HfO₂ to HfO₂, which should shift nothing, yet its vacuum step lies 0.26 ± 0.05 V from that of the stack with no layer, for an unknown cause. So the zero of these shifts is unsure by about that much, and those from the blank were mostly more negative than the measured ones.", "threshold_shift_of_all_cells_V": {"mean": -0.267, "standard_error": 0.081, "cells": 128, "mean_from_the_stack_with_no_layer": -0.003}, "r2SCAN": {"vacuum_step_hafnia_less_silica_eV": -0.514, "slab_gap_eV": 4.079, "highest_filled_state_shares": {"O": 0.95, "Si": 0.0, "Hf": 0.05, "Mg": 0.0, "Ta": 0.0}, "lowest_empty_state_shares": {"O": 0.39, "Si": 0.01, "Hf": 0.16, "Mg": 0.03, "Ta": 0.4}, "threshold_shift_V": -1.03, "largest_force_left_eV_per_angstrom": 0.101, "dopants": {"Mg": {"effective_coordination_number": 4.23, "oxygen_bond_angstrom": 2.017, "share_of_its_oxygens_on_Si": 0.48, "share_of_its_oxygens_on_Hf": 0.57}, "Ta": {"effective_coordination_number": 4.46, "oxygen_bond_angstrom": 1.912, "share_of_its_oxygens_on_Si": 0.2, "share_of_its_oxygens_on_Hf": 0.6}}, "Si_O_Si_bridges": 41, "oxygens_on_one_Si": 14, "O_O_bonds": 0}, "structure_from_the_learned_potentials": {"cell_angstrom": [10.5, 10.5, 29.0], "elements": "O Si Si Si O O O Si O O O O O O O Si O O Si Si O O Si O O Si O O Si O Si O Si O Si O O O Si O O O O O Si Si O O O Si O O O O Si O O Si O O O O O Si O Si O Si Si Si O O O O O Hf O Hf O O Hf Hf Hf Hf Hf O O O Hf O O O O Hf O Hf O O O O O O O O O O O O O Hf O Hf Hf O Hf Hf O O O O Hf Hf O O O Hf O O Hf O Hf Hf Hf O O O Hf O O O O Hf O O O O O Mg O O O Mg Mg O Ta Ta O Mg O O Mg O Mg", "tags": "1110101001101010110001001000111010000111111011110110101010000101001110101111211111112121212222212212122212221221222111112111222111222211221221211111111111111111111", "positions_angstrom": [[0.961, 1.123, 13.062], [5.593, 9.16, 10.285], [2.921, 8.053, 11.007], [6.634, 8.382, 7.676], [5.066, 0.867, 13.122], [3.826, 2.789, 8.991], [6.311, 9.006, 11.713], [9.465, 2.589, 8.444], [0.504, 2.255, 7.98], [8.065, 7.659, 12.925], [1.736, 8.041, 9.862], [0.215, 10.23, 7.938], [4.34, 8.132, 10.142], [9.564, 5.928, 6.257], [4.997, 0.178, 10.394], [0.152, 10.073, 6.302], [9.067, 2.234, 9.997], [7.671, 4.256, 11.248], [8.408, 1.641, 6.007], [4.251, 2.934, 7.452], [5.741, 6.997, 7.678], [0.972, 0.949, 17.087], [5.97, 5.375, 7.599], [7.142, 5.053, 6.535], [6.606, 6.571, 10.993], [5.689, 0.572, 6.269], [8.088, 7.968, 7.133], [10.138, 7.206, 8.567], [8.078, 2.718, 11.249], [0.019, 7.409, 13.575], [6.393, 5.049, 10.612], [8.391, 1.663, 7.642], [3.747, 3.468, 10.46], [6.766, 9.087, 9.118], [2.854, 0.858, 6.315], [1.548, 0.157, 5.643], [4.211, 0.313, 5.599], [1.15, 0.852, 10.181], [0.265, 7.397, 10.021], [5.148, 1.537, 15.734], [4.964, 4.384, 11.016], [9.135, 2.268, 12.379], [2.352, 4.204, 10.66], [4.683, 4.481, 7.152], [9.549, 8.206, 12.65], [0.109, 0.12, 14.098], [5.504, 6.998, 13.342], [6.696, 1.887, 11.3], [3.076, 2.492, 6.39], [4.885, 0.369, 14.655], [0.381, 5.929, 10.713], [6.43, 4.784, 9.035], [9.856, 8.331, 11.022], [9.149, 4.119, 8.048], [6.572, 7.526, 12.346], [2.651, 0.53, 7.925], [2.786, 9.31, 11.952], [9.586, 7.378, 7.034], [9.504, 0.503, 5.609], [8.792, 3.213, 5.608], [6.974, 1.133, 5.419], [3.848, 2.138, 11.44], [6.045, 9.573, 6.764], [5.253, 1.229, 11.588], [5.433, 1.809, 7.306], [8.686, 4.574, 6.554], [1.067, 3.224, 15.6], [0.116, 2.071, 16.406], [1.64, 5.376, 11.577], [1.196, 0.878, 8.559], [9.935, 1.368, 15.018], [10.424, 8.464, 6.136], [8.421, 2.833, 19.921], [3.701, 3.121, 17.524], [1.569, 2.774, 19.979], [5.184, 6.582, 18.349], [10.241, 1.284, 21.766], [3.224, 3.92, 19.3], [5.372, 7.325, 16.344], [8.997, 5.895, 16.476], [2.228, 9.974, 16.466], [10.268, 3.555, 19.375], [10.379, 9.307, 19.527], [7.015, 9.512, 19.505], [6.741, 5.063, 23.155], [6.318, 4.637, 15.421], [4.992, 9.015, 23.519], [4.979, 2.552, 19.783], [4.993, 7.647, 22.049], [6.018, 9.723, 14.792], [3.237, 3.813, 21.569], [6.741, 6.531, 21.76], [10.244, 3.813, 21.572], [10.241, 5.062, 23.158], [3.239, 1.284, 21.764], [7.957, 4.23, 16.335], [4.988, 3.766, 23.519], [1.494, 9.012, 23.521], [2.719, 8.467, 17.664], [10.24, 6.532, 21.764], [5.181, 10.454, 19.606], [1.493, 3.765, 23.531], [1.49, 0.955, 23.581], [8.491, 0.958, 23.58], [1.489, 10.398, 19.59], [8.487, 6.21, 23.578], [6.748, 3.811, 21.572], [4.992, 0.956, 23.573], [9.577, 5.364, 19.29], [4.992, 2.397, 22.048], [6.748, 9.06, 21.566], [10.439, 3.182, 13.706], [1.49, 7.647, 22.046], [1.49, 6.208, 23.579], [8.492, 7.649, 22.047], [8.711, 6.775, 18.279], [3.339, 5.754, 17.868], [10.313, 8.011, 17.893], [4.966, 5.047, 19.669], [1.37, 4.477, 18.239], [10.241, 10.309, 23.152], [3.223, 9.439, 19.455], [1.551, 7.826, 19.963], [6.591, 2.892, 17.617], [3.243, 6.533, 21.764], [6.743, 10.312, 23.151], [10.243, 9.061, 21.565], [7.022, 5.407, 18.216], [6.648, 3.805, 19.452], [8.552, 7.942, 20.002], [1.49, 2.4, 22.055], [8.493, 2.401, 22.053], [3.24, 10.308, 23.151], [8.496, 3.767, 23.53], [9.604, 2.894, 17.358], [6.549, 10.333, 17.459], [3.24, 5.061, 23.156], [6.745, 1.283, 21.761], [8.365, 8.399, 15.85], [4.993, 6.209, 23.581], [8.494, 9.015, 23.522], [5.158, 1.322, 18.0], [3.24, 9.06, 21.564], [1.3, 6.276, 16.108], [1.054, 4.547, 12.844], [0.718, 9.558, 15.105], [2.718, 6.582, 11.766], [5.089, 6.046, 14.85], [8.713, 10.444, 19.348], [8.971, 3.887, 14.66], [3.481, 0.336, 17.795], [4.939, 3.42, 15.962], [2.428, 0.622, 11.713], [9.619, 9.908, 12.973], [6.672, 8.788, 16.281], [2.2, 4.746, 16.443], [3.412, 10.281, 14.928], [10.124, 7.344, 15.484], [3.623, 4.741, 15.232], [6.906, 7.952, 18.177], [10.095, 0.734, 11.392], [4.775, 7.85, 19.801], [1.559, 6.947, 18.194]]}, "structure_after_r2SCAN": {"cell_angstrom": [10.5, 10.5, 29.0], "elements": "O Si Si Si O O O Si O O O O O O O Si O O Si Si O O Si O O Si O O Si O Si O Si O Si O O O Si O O O O O Si Si O O O Si O O O O Si O O Si O O O O O Si O Si O Si Si Si O O O O O Hf O Hf O O Hf Hf Hf Hf Hf O O O Hf O O O O Hf O Hf O O O O O O O O O O O O O Hf O Hf Hf O Hf Hf O O O O Hf Hf O O O Hf O O Hf O Hf Hf Hf O O O Hf O O O O Hf O O O O O Mg O O O Mg Mg O Ta Ta O Mg O O Mg O Mg", "tags": "1110101001101010110001001000111010000111111011110110101010000101001110101111211111112121212222212212122212221221222111112111222111222211221221211111111111111111111", "positions_angstrom": [[1.256, 0.998, 13.061], [5.699, 9.097, 10.362], [3.008, 7.975, 10.979], [6.634, 8.382, 7.676], [5.342, 0.826, 13.198], [3.826, 2.789, 8.991], [6.511, 8.916, 11.735], [9.465, 2.589, 8.444], [0.504, 2.255, 7.98], [8.354, 7.571, 12.877], [1.888, 7.914, 9.761], [0.215, 10.23, 7.938], [4.467, 8.063, 10.205], [9.564, 5.928, 6.257], [5.092, 0.106, 10.527], [0.152, 10.073, 6.302], [9.156, 2.212, 9.985], [7.801, 4.177, 11.243], [8.408, 1.641, 6.007], [4.251, 2.934, 7.452], [5.741, 6.997, 7.678], [1.524, 0.864, 17.133], [5.97, 5.375, 7.599], [7.142, 5.053, 6.535], [6.828, 6.516, 10.952], [5.689, 0.572, 6.269], [8.088, 7.968, 7.133], [10.138, 7.206, 8.567], [8.27, 2.653, 11.296], [0.361, 7.267, 13.523], [6.529, 4.993, 10.618], [8.391, 1.663, 7.642], [3.877, 3.43, 10.488], [6.766, 9.087, 9.118], [2.854, 0.858, 6.315], [1.548, 0.157, 5.643], [4.211, 0.313, 5.599], [1.224, 0.819, 10.176], [0.391, 7.345, 9.98], [5.715, 1.384, 15.779], [5.104, 4.334, 11.051], [9.379, 2.184, 12.378], [2.48, 4.156, 10.677], [4.683, 4.481, 7.152], [9.851, 8.11, 12.688], [0.532, -0.04, 14.174], [5.823, 6.838, 13.335], [6.897, 1.797, 11.339], [3.076, 2.492, 6.39], [5.348, 0.237, 14.714], [0.497, 5.877, 10.686], [6.43, 4.784, 9.035], [10.112, 8.337, 11.046], [9.149, 4.119, 8.048], [6.848, 7.431, 12.331], [2.651, 0.53, 7.925], [2.792, 9.231, 11.903], [9.586, 7.378, 7.034], [9.504, 0.503, 5.609], [8.792, 3.213, 5.608], [6.974, 1.133, 5.419], [4.036, 2.1, 11.471], [6.045, 9.573, 6.764], [5.444, 1.195, 11.665], [5.433, 1.809, 7.306], [8.686, 4.574, 6.554], [1.575, 3.091, 15.571], [0.65, 1.964, 16.429], [1.752, 5.329, 11.574], [1.196, 0.878, 8.559], [10.397, 1.211, 15.11], [10.424, 8.464, 6.136], [9.096, 2.709, 19.946], [4.348, 2.942, 17.565], [2.242, 2.636, 20.001], [5.856, 6.427, 18.349], [10.929, 1.142, 21.789], [3.884, 3.772, 19.308], [6.0, 7.2, 16.359], [9.576, 5.82, 16.469], [2.745, 9.844, 16.566], [10.936, 3.417, 19.41], [11.019, 9.168, 19.556], [7.652, 9.339, 19.51], [7.429, 4.922, 23.177], [6.867, 4.561, 15.521], [5.68, 8.874, 23.542], [5.644, 2.399, 19.819], [5.68, 7.506, 22.071], [6.481, 9.583, 14.785], [3.924, 3.671, 21.591], [7.429, 6.389, 21.783], [10.932, 3.671, 21.594], [10.928, 4.92, 23.18], [3.927, 1.142, 21.786], [8.511, 4.143, 16.419], [5.676, 3.624, 23.542], [2.181, 8.87, 23.543], [3.374, 8.32, 17.678], [10.928, 6.39, 21.787], [5.827, 10.306, 19.622], [2.181, 3.623, 23.554], [2.178, 0.813, 23.604], [9.179, 0.816, 23.603], [2.14, 10.237, 19.577], [9.175, 6.068, 23.601], [7.436, 3.669, 21.594], [5.68, 0.814, 23.596], [10.325, 5.248, 19.285], [5.679, 2.255, 22.07], [7.436, 8.918, 21.588], [10.809, 2.998, 13.707], [2.178, 7.505, 22.068], [2.178, 6.067, 23.601], [9.179, 7.507, 22.069], [9.398, 6.634, 18.304], [3.997, 5.597, 17.84], [10.972, 7.908, 17.876], [5.626, 4.898, 19.661], [2.033, 4.308, 18.243], [10.929, 10.167, 23.174], [3.882, 9.283, 19.475], [2.223, 7.677, 19.974], [7.208, 2.761, 17.64], [3.93, 6.391, 21.787], [7.431, 10.17, 23.173], [10.931, 8.919, 21.587], [7.72, 5.263, 18.296], [7.298, 3.636, 19.487], [9.214, 7.792, 20.015], [2.178, 2.258, 22.078], [9.181, 2.259, 22.076], [3.928, 10.166, 23.173], [9.184, 3.625, 23.552], [10.182, 2.819, 17.394], [7.169, 10.191, 17.462], [3.928, 4.919, 23.178], [7.432, 1.141, 21.783], [8.953, 8.36, 15.733], [5.68, 6.067, 23.604], [9.182, 8.873, 23.544], [5.765, 1.175, 18.022], [3.928, 8.918, 21.586], [1.884, 6.129, 16.108], [1.236, 4.482, 12.848], [1.228, 9.414, 15.141], [2.833, 6.525, 11.747], [5.603, 5.918, 14.911], [9.344, 10.285, 19.368], [9.405, 3.689, 14.717], [4.085, 0.193, 17.821], [5.53, 3.273, 15.99], [2.628, 0.56, 11.598], [9.941, 9.777, 13.117], [7.274, 8.683, 16.259], [2.765, 4.588, 16.435], [3.882, 10.164, 15.02], [10.707, 7.268, 15.477], [4.187, 4.541, 15.231], [7.597, 7.808, 18.132], [10.278, 0.544, 11.49], [5.488, 7.705, 19.798], [2.22, 6.811, 18.194]]}, "run_times": ["melt and quench of 2 cells with the learned potential PET-MAD, 64 runs (163 atoms): 2,509 to 5,820 s each on 4 vCPUs (AMD EPYC, Intel Xeon).", "r²SCAN relaxation, 128 runs (163 atoms): 96 to 949 s each on 16 vCPUs (AMD EPYC, Intel Xeon).", "HSE06 single point, 4 runs (163 atoms): 372 to 1,101 s each on 16 vCPUs (AMD EPYC, Intel Xeon)."]}